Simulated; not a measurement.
{"formula": "Y2O3", "space_group": "Ia-3", "property": "sound speeds, the Debye temperature, and rough estimates of the thermal conductivity", "method": {"name": "Christoffel's equation for sound, starting from the crystal as relaxed in BLYP", "program": "dft", "run_in": "BLYP", "by_quantity": ["Debye temperature, longitudinal speed of sound, transverse speed of sound: BLYP, from the elastic constants"], "in_general": "The elastic constants, from strained cells in the ground state's own method, give the speeds and the Debye temperature. Cahill's model gives the conductivity of a glass, and Slack's formula a rough one for the crystal, with no scattering calculated and the anharmonicity guessed from Poisson's ratio. In our test on 51 measured crystals, with r²SCAN's elastic constants, Slack's was typically off by a factor of 2.6, either way. The ground state's own program gives the stresses. Our own scripts fit the elastic constants to them, and apply the published formulas."}, "values": {"longitudinal_sound_speed_of_a_polycrystal_in_km/s": 6.68, "shear_sound_speed_of_a_polycrystal_in_km/s": 3.6, "Debye_mean_of_the_sound_speeds_in_km/s": 4.01, "highest_sound_speed_in_any_direction_in_km/s": 6.81, "lowest_sound_speed_in_any_direction_in_km/s": 3.34, "acoustic_impedance_of_a_polycrystal_in_MRayl": 32.2, "Debye_temperature_from_the_elastic_constants_in_K": 479, "least_lattice_thermal_conductivity_at_300_K_by_Cahill's_model_in_W/(m_K)": 1.05, "lattice_thermal_conductivity_at_300_K_by_Slack's_formula_in_W/(m_K)": 3.6}, "structure": {"cell": {"a": 10.756}, "sites": [["Y", "8a", 0, 0, 0], ["Y", "24d", 0.2823, 0, 0.25], ["O", "48e", 0.0982, 0.1408, 0.63]], "relaxed_in": "BLYP", "starting_structure": "a measured one from the Crystallography Open Database"}, "notes_on_the_results": {"notes": ["Sound, from the elastic constants by the DFT code's BLYP: in a polycrystal 6.68 km/s lengthwise and 3.60 in shear, from a bulk modulus of 132 GPa, a shear modulus of 62.5 GPa and a density of 4.82 g/cm³. Its acoustic impedance is 32.2 MRayl.", "The three waves' speeds in km/s are 6.50, 3.78 and 3.78 along a. Over all directions they range from 3.34 to 6.81.", "Debye temperature: 479 K, from a mean speed of 4.01 km/s, which is over the single crystal's directions and weights the slowest waves most.", "Cahill's model gives 1.05 W/(m K) at 300 K for the conductivity that its lattice would have as a glass, which is roughly the least that it could have.", "Slack's formula gives 3.6 W/(m K) at 300 K, for 40 atoms in the primitive cell and a Grüneisen parameter of 1.74, which is only guessed from Poisson's ratio, 0.30. No scattering of phonons was calculated."]}, "run_times": {"this_calculation": ["BLYP relaxation in a fixed cell for the elastic constants, 3 runs (40 atoms, 32 k-points): from 9 s (2 steps) to 31 s (5 steps) on 16 vCPUs (AMD EPYC), summing to 68 s."]}}